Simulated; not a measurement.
{"material": "amorphous SiO₂/largely crystalline HfO₂ with an oxide layer of 50% Lu and 50% Nb, at 3.6×10¹⁴ cations/cm²", "family": "thinner and thicker dipole layers between amorphous silica and largely crystalline hafnia", "design": {"dopant": "Lu", "codopant": "Nb", "share": 50, "cations": 4}, "added_cations_1e14_per_cm2": {"Lu": 1.81, "Nb": 1.81}, "method": "Learned potentials made this structure. NEP89 quenched the two films, and PET-MAD relaxed them, and then, with every mass set to 25 u, melted the middle of the stack at 5000 K, held it at 3200 K for 4.5 ps, cooled it to 1400 K in 9 ps and then to 100 K, and relaxed it. r²SCAN at 500 eV (PAW, Γ point, dipole correction) then relaxed it for up to 12 steps, towards 0.12 eV/Å. Atoms tagged 0 stayed where the potentials put them, and those tagged 2 moved as one body. The undoped stacks' and crystalline oxides' values were calculated beforehand in the DFT code, with the same PAW files. A threshold shift is the vacuum step of a blank, which is the same stack with a layer of HfO₂, less this stack's. The blank's layer has as many cations as this one. What HSE06 adds to the blank is taken from a blank with eight. No cell was tested for whether bonds still join the silica to the hafnia.", "check_against_measurements": "At this dose the method failed its check. With La, Al and Y, mean shifts from the blank were 0.165 V off, where predicting no shift gives 0.166, though the three came out in the measured order. From the stack with no layer, which wasn't the check's zero, they were 0.05 V off. The measured values were interpolated or scaled from other doses, and the other elements and quantities are unchecked at this one. No measured shift was compared for Lu. No measured shift was compared for Nb.", "limits": "There is no silicon channel, gate metal or fixed charge, and the layer was put at the interface by hand. The potentials have no explicit long-range electrostatics. PET-MAD's energies favour large dipoles more than r²SCAN's do, so it probably exaggerates differences between layers. The slab's free faces can set its gap. The melt's height is fixed by an assumed volume for each oxide, which the added thickness mostly repeats.", "note": "This is one small glass. Its step scatters from glass to glass by 0.6 to 1.2 V, depending on the layer, so only the mean of many is a prediction. A state's shares are as the DFT code divides it among the atoms, and another division would give other shares.", "zero_of_the_shifts": "The blank only adds HfO₂ to HfO₂, which should shift nothing, yet its vacuum step lies 0.21 ± 0.05 V from that of the stack with no layer, for an unknown cause. So the zero of these shifts is unsure by about that much, and those from the blank were mostly more negative than the measured ones. This layer's mean shift is negative from the blank and positive from the stack with no layer, so the calculation doesn't show which way it moves a threshold.", "threshold_shift_of_all_cells_V": {"mean": -0.045, "standard_error": 0.076, "cells": 127, "mean_from_the_stack_with_no_layer": 0.175}, "r2SCAN": {"vacuum_step_hafnia_less_silica_eV": -1.311, "slab_gap_eV": 3.819, "highest_filled_state_shares": {"O": 0.95, "Si": 0.0, "Hf": 0.05, "Lu": 0.0, "Nb": 0.0}, "lowest_empty_state_shares": {"O": 0.35, "Si": 0.0, "Hf": 0.11, "Lu": 0.01, "Nb": 0.53}, "threshold_shift_V": -0.231, "largest_force_left_eV_per_angstrom": 0.119, "dopants": {"Lu": {"effective_coordination_number": 5.03, "oxygen_bond_angstrom": 2.216, "share_of_its_oxygens_on_Si": 0.5, "share_of_its_oxygens_on_Hf": 0.7}, "Nb": {"effective_coordination_number": 4.14, "oxygen_bond_angstrom": 1.886, "share_of_its_oxygens_on_Si": 0.22, "share_of_its_oxygens_on_Hf": 0.78}}, "Si_O_Si_bridges": 41, "oxygens_on_one_Si": 14, "O_O_bonds": 0}, "structure_from_the_learned_potentials": {"cell_angstrom": [10.5, 10.5, 28.0], "elements": "O Si Si Si O O O Si O O O O O O O Si O O Si Si O O Si O O Si O O Si O Si O Si O Si O O O Si O O O O O Si Si O O O Si O O O O Si O O Si O O O O O Si O Si O Si Si Si O O O O O Hf O Hf O O Hf Hf Hf Hf Hf O O O Hf O O O O Hf O Hf O O O O O O O O O O O O O Hf O Hf Hf O Hf Hf O O O O Hf Hf O O O Hf O O Hf O Hf Hf Hf O O O Hf O O O O Hf O O Lu O O Lu O Nb O O Nb O O O", "tags": "111010100110101011000100100011101000011111101111011010101000010100111010111121111111212121222221221212221222122122211111211122211122221122122121111111111111", "positions_angstrom": [[3.384, 6.864, 11.3], [5.682, 8.978, 10.147], [3.293, 7.146, 9.734], [6.634, 8.382, 7.479], [3.562, 10.213, 17.29], [3.826, 2.789, 8.794], [5.706, 10.359, 11.049], [9.465, 2.589, 8.246], [0.504, 2.255, 7.783], [8.144, 2.727, 13.582], [1.797, 7.582, 9.411], [0.215, 10.23, 7.74], [5.666, 1.666, 12.96], [9.564, 5.928, 6.059], [6.035, 7.93, 11.293], [0.152, 10.073, 6.105], [4.821, 4.326, 10.802], [3.614, 2.271, 17.042], [8.408, 1.641, 5.81], [4.251, 2.934, 7.254], [5.741, 6.997, 7.481], [5.034, 9.593, 13.587], [5.97, 5.375, 7.402], [7.142, 5.053, 6.338], [6.973, 3.225, 11.296], [5.689, 0.572, 6.072], [8.088, 7.968, 6.936], [10.138, 7.206, 8.37], [9.171, 10.473, 13.29], [0.235, 3.005, 11.68], [6.39, 4.521, 10.479], [8.391, 1.663, 7.445], [3.617, 4.152, 9.74], [6.766, 9.087, 8.921], [2.854, 0.858, 6.118], [1.548, 0.157, 5.445], [4.211, 0.313, 5.402], [1.039, 0.966, 9.992], [0.336, 6.937, 9.8], [8.537, 10.253, 18.486], [7.038, 5.694, 11.396], [9.194, 3.822, 16.324], [7.477, 10.325, 13.302], [4.683, 4.481, 6.955], [0.996, 4.375, 11.248], [6.344, 6.798, 12.369], [7.234, 7.451, 13.548], [9.242, 2.21, 9.788], [3.076, 2.492, 6.192], [1.727, 4.437, 15.294], [0.372, 5.288, 10.065], [6.43, 4.784, 8.837], [10.278, 7.519, 11.181], [9.149, 4.119, 7.85], [6.688, 2.92, 12.882], [2.651, 0.53, 7.728], [4.305, 8.41, 9.447], [9.586, 7.378, 6.836], [9.504, 0.503, 5.411], [8.792, 3.213, 5.411], [6.974, 1.133, 5.221], [2.385, 3.8, 10.681], [6.045, 9.573, 6.566], [0.555, 1.607, 15.188], [5.433, 1.809, 7.108], [8.686, 4.574, 6.356], [9.658, 9.037, 13.743], [5.932, 0.091, 12.657], [10.315, 1.655, 10.866], [1.196, 0.878, 8.362], [3.526, 5.649, 9.036], [10.424, 8.464, 5.939], [8.483, 2.793, 19.028], [1.113, 3.06, 14.647], [1.531, 2.636, 18.955], [8.417, 6.554, 17.4], [10.186, 1.275, 20.964], [3.323, 3.998, 18.429], [4.977, 8.103, 19.032], [7.225, 5.51, 18.495], [6.853, 9.156, 18.655], [10.169, 3.42, 18.188], [1.246, 6.42, 17.365], [5.228, 5.45, 15.37], [6.686, 5.054, 22.352], [0.922, 5.85, 15.301], [4.938, 9.006, 22.717], [4.929, 2.868, 19.16], [4.938, 7.638, 21.246], [5.767, 0.345, 18.667], [3.182, 3.803, 20.766], [6.686, 6.522, 20.958], [10.19, 3.803, 20.769], [10.186, 5.052, 22.355], [3.184, 1.274, 20.961], [10.11, 9.11, 18.667], [4.933, 3.756, 22.717], [1.439, 9.002, 22.718], [7.247, 5.666, 15.791], [10.185, 6.522, 20.962], [1.794, 0.534, 15.424], [1.438, 3.756, 22.729], [1.435, 0.945, 22.779], [8.436, 0.949, 22.778], [2.815, 5.856, 18.502], [8.433, 6.2, 22.776], [6.693, 3.801, 20.769], [4.937, 0.947, 22.771], [4.858, 4.69, 17.144], [4.937, 2.388, 21.245], [6.694, 9.051, 20.763], [2.018, 1.111, 17.503], [1.436, 7.637, 21.243], [1.435, 6.199, 22.776], [8.437, 7.639, 21.244], [3.004, 6.302, 13.071], [10.109, 7.806, 17.097], [2.485, 7.94, 16.76], [6.552, 2.526, 16.903], [1.746, 4.207, 16.926], [10.186, 10.299, 22.349], [3.105, 8.669, 18.579], [1.303, 7.729, 19.14], [10.08, 5.411, 18.144], [3.188, 6.523, 20.962], [6.689, 10.302, 22.348], [10.188, 9.052, 20.762], [6.219, 4.058, 14.031], [6.692, 3.688, 18.596], [8.431, 7.763, 19.13], [1.436, 2.39, 21.253], [8.438, 2.392, 21.251], [3.185, 10.299, 22.348], [8.441, 3.757, 22.727], [1.366, 10.182, 18.663], [9.198, 5.413, 13.809], [3.185, 5.051, 22.353], [6.69, 1.273, 20.958], [7.255, 8.229, 16.8], [4.938, 6.199, 22.779], [8.44, 9.006, 22.719], [6.478, 8.687, 14.954], [3.186, 9.051, 20.761], [4.921, 7.524, 15.425], [3.183, 9.153, 15.172], [5.822, 10.45, 15.875], [9.642, 0.564, 11.846], [10.384, 7.181, 13.237], [0.198, 1.814, 16.807], [8.274, 4.254, 14.782], [1.294, 5.323, 12.55], [5.052, 6.19, 13.189], [5.281, 1.198, 17.135], [3.235, 4.844, 14.7], [9.829, 1.011, 14.384], [2.135, 7.89, 13.773]]}, "structure_after_r2SCAN": {"cell_angstrom": [10.5, 10.5, 28.0], "elements": "O Si Si Si O O O Si O O O O O O O Si O O Si Si O O Si O O Si O O Si O Si O Si O Si O O O Si O O O O O Si Si O O O Si O O O O Si O O Si O O O O O Si O Si O Si Si Si O O O O O Hf O Hf O O Hf Hf Hf Hf Hf O O O Hf O O O O Hf O Hf O O O O O O O O O O O O O Hf O Hf Hf O Hf Hf O O O O Hf Hf O O O Hf O O Hf O Hf Hf Hf O O O Hf O O O O Hf O O Lu O O Lu O Nb O O Nb O O O", "tags": "111010100110101011000100100011101000011111101111011010101000010100111010111121111111212121222221221212221222122122211111211122211122221122122121111111111111", "positions_angstrom": [[3.475, 6.832, 11.249], [5.688, 8.961, 10.128], [3.331, 7.126, 9.694], [6.634, 8.382, 7.479], [4.002, 10.17, 16.961], [3.826, 2.789, 8.794], [5.723, 10.328, 11.04], [9.465, 2.589, 8.246], [0.504, 2.255, 7.783], [8.323, 2.631, 13.424], [1.832, 7.543, 9.376], [0.215, 10.23, 7.74], [5.811, 1.634, 12.95], [9.564, 5.928, 6.059], [6.096, 7.872, 11.207], [0.152, 10.073, 6.105], [4.858, 4.298, 10.811], [4.033, 2.209, 16.785], [8.408, 1.641, 5.81], [4.251, 2.934, 7.254], [5.741, 6.997, 7.481], [5.23, 9.568, 13.588], [5.97, 5.375, 7.402], [7.142, 5.053, 6.338], [7.025, 3.147, 11.193], [5.689, 0.572, 6.072], [8.088, 7.968, 6.936], [10.138, 7.206, 8.37], [9.31, 10.438, 13.239], [0.26, 3.008, 11.662], [6.425, 4.466, 10.444], [8.391, 1.663, 7.445], [3.654, 4.142, 9.739], [6.766, 9.087, 8.921], [2.854, 0.858, 6.118], [1.548, 0.157, 5.445], [4.211, 0.313, 5.402], [1.102, 0.98, 9.983], [0.372, 6.916, 9.773], [8.996, 10.194, 18.188], [7.154, 5.624, 11.3], [9.541, 3.864, 16.191], [7.627, 10.279, 13.174], [4.683, 4.481, 6.955], [1.042, 4.358, 11.208], [6.504, 6.754, 12.257], [7.496, 7.372, 13.358], [9.272, 2.184, 9.785], [3.076, 2.492, 6.192], [2.025, 4.325, 15.118], [0.4, 5.269, 10.034], [6.43, 4.784, 8.837], [10.348, 7.515, 11.159], [9.149, 4.119, 7.85], [6.847, 2.868, 12.792], [2.651, 0.53, 7.728], [4.309, 8.42, 9.426], [9.586, 7.378, 6.836], [9.504, 0.503, 5.411], [8.792, 3.213, 5.411], [6.974, 1.133, 5.221], [2.411, 3.753, 10.641], [6.045, 9.573, 6.566], [0.818, 1.537, 15.024], [5.433, 1.809, 7.108], [8.686, 4.574, 6.356], [9.727, 8.996, 13.756], [6.062, 0.07, 12.617], [10.373, 1.653, 10.846], [1.196, 0.878, 8.362], [3.566, 5.625, 9.016], [10.424, 8.464, 5.939], [8.924, 2.73, 18.776], [1.384, 2.974, 14.45], [1.996, 2.539, 18.728], [8.874, 6.447, 17.156], [10.67, 1.214, 20.677], [3.761, 3.904, 18.198], [5.444, 8.042, 18.743], [7.683, 5.46, 18.276], [7.312, 9.114, 18.36], [10.628, 3.398, 18.018], [1.675, 6.359, 17.154], [5.55, 5.447, 15.226], [7.17, 4.993, 22.066], [1.252, 5.76, 15.106], [5.421, 8.945, 22.43], [5.403, 2.752, 18.865], [5.421, 7.577, 20.96], [6.164, 0.275, 18.482], [3.665, 3.743, 20.48], [7.169, 6.461, 20.671], [10.673, 3.742, 20.483], [10.669, 4.992, 22.068], [3.667, 1.214, 20.674], [10.561, 9.052, 18.383], [5.416, 3.696, 22.43], [1.922, 8.942, 22.432], [7.567, 5.597, 15.603], [10.668, 6.462, 20.675], [2.068, 0.467, 15.186], [1.921, 3.695, 22.442], [1.918, 0.885, 22.492], [8.919, 0.888, 22.491], [3.25, 5.758, 18.237], [8.916, 6.14, 22.489], [7.176, 3.741, 20.482], [5.42, 0.886, 22.484], [5.306, 4.623, 16.991], [5.42, 2.327, 20.959], [7.177, 8.99, 20.476], [2.43, 1.062, 17.233], [1.919, 7.577, 20.957], [1.918, 6.138, 22.489], [8.92, 7.579, 20.958], [3.16, 6.231, 13.011], [10.554, 7.742, 16.824], [2.912, 7.86, 16.518], [6.995, 2.483, 16.619], [2.077, 4.096, 16.741], [10.669, 10.239, 22.063], [3.58, 8.623, 18.287], [1.781, 7.673, 18.867], [10.537, 5.384, 17.988], [3.671, 6.462, 20.675], [7.172, 10.242, 22.062], [10.672, 8.991, 20.476], [6.458, 4.043, 13.895], [7.148, 3.641, 18.32], [8.904, 7.71, 18.854], [1.919, 2.33, 20.966], [8.921, 2.331, 20.964], [3.668, 10.238, 22.061], [8.924, 3.696, 22.441], [1.834, 10.111, 18.379], [9.433, 5.3, 13.639], [3.668, 4.991, 22.066], [7.173, 1.213, 20.672], [7.727, 8.111, 16.568], [5.421, 6.139, 22.492], [8.923, 8.945, 22.433], [6.873, 8.634, 14.814], [3.669, 8.99, 20.475], [5.314, 7.502, 15.324], [3.47, 9.13, 14.925], [6.438, 10.397, 15.793], [9.778, 0.499, 11.798], [10.57, 7.153, 13.197], [0.561, 1.769, 16.641], [8.539, 4.15, 14.645], [1.429, 5.309, 12.474], [5.221, 6.181, 13.101], [5.728, 1.158, 16.948], [3.536, 4.733, 14.562], [10.018, 0.968, 14.317], [2.32, 7.866, 13.638]]}, "run_times": ["melt and quench of 2 cells with the learned potential PET-MAD, 64 runs (156 atoms): 2,317 to 8,830 s each on 4 vCPUs (AMD EPYC, Intel Xeon).", "r²SCAN relaxation, 128 runs (156 atoms): 82 to 700 s each on 16 vCPUs (AMD EPYC, Intel Xeon).", "HSE06 single point, 4 runs (156 atoms): 394 to 645 s each on 16 vCPUs (AMD EPYC, Intel Xeon)."]}